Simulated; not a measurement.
{"formula": "TlMnCl3", "space_group": "Pnma", "property": "Bader charges", "method": {"name": "r²SCAN+U (U = 1.7 eV on Mn), with Bader's analysis of the density", "program": "our DFT code", "known_error": "In our tests on over 100 crystals, our DFT code's and VASP's mean charges of an element differed by 0.01 e in the median, and by about 0.3 e at most, in perchlorates, where our DFT code's match a calculation with all the electrons."}, "notes": ["A Bader charge is not an oxidation state: in a salt it's usually smaller, and in an alloy it also counts how the atoms share the space.", "Our own script averages the atoms' charges, and gives any maximum of the density on a bond between two like atoms of a non-metal or metalloid to those atoms.", "The values leave out spin–orbit coupling.", "The remaining notes are on the crystal's structure and ground state.", "In our tests on five chlorides and bromides, the gap in r²SCAN with a U was up to 1.5 eV too narrow.", "With spin–orbit coupling a gap in r²SCAN+U is usually too narrow, so it needn't be nearer the real one than the gap without.", "r²SCAN+U can choose the wrong magnetic order, or give one to a crystal that really has none."], "caution": "The crystal's structure or ground state is in some doubt; see the notes after the results.", "values": {"mean_charges_e": {"Tl": 0.79, "Mn": 1.47, "Cl": -0.75}, "mean_basin_volumes_Å3": {"Tl": 30.6, "Mn": 11.2, "Cl": 28.2}}, "structure": {"cell": {"a": 7.092, "b": 10.077, "c": 7.074}, "sites": [["Tl", "4c", 0.0303, 0.25, 0.5052], ["Mn", "4a", 0, 0, 0], ["Cl", "4c", 0.4976, 0.25, 0.4552], ["Cl", "8d", 0.2189, 0.5226, 0.2812]], "relaxed_in": "r²SCAN+U (U = 1.7 eV on Mn)", "starting_structure": "a calculated one from the Materials Project"}, "ground_state": {"method": "r²SCAN+U", "program": "our DFT code", "energy_above_hull_meV_per_atom": 9, "magnetic_order": "antiferromagnetic"}, "notes_on_the_results": {"notes": ["The remaining notes are on the crystal's structure and ground state.", "The crystal lies 9 meV per atom above another structure of this formula, one from the Materials Project in space group Pnma too but with its atoms arranged differently."]}, "run_times": {"this_property": ["Our DFT code, r²SCAN+U single point with Bader charges (20 atoms, 72 k-points, spin-polarised): 89 s on 16 vCPUs (Intel Xeon)."]}}